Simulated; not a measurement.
{"material": "amorphous Hf₀.₇Ga₀.₃O₁.₈₅ on Si₃Ge", "family": "amorphous insulators on silicon, germanium and other cubic channels", "design": {"channel": "Si3Ge", "host": "Hf", "guest": "Ga", "share": 0.3, "nitrogen": 0}, "what": "one periodic stack of amorphous Hf₀.₇Ga₀.₃O₁.₈₅ and Si₃Ge(001), with two interfaces", "formula": "Ga12Hf28Ge24O90Si64", "method": "A stack is periodic, with two abrupt interfaces on Si₃Ge(001), and has no native oxide, interlayer, hydrogen or fixed charge. The insulator has just enough extra anions to take the electrons of the faces' cut bonds. The channel is an unstrained, ordered cell of eight atoms, and not a random alloy. The insulator was melted and quenched between the faces by the learned potential PET-MAD, with every mass set to 25 u, under restraints that keep the channel whole, its back bonds free of anions, the anions apart and the film unpolarised. Then r²SCAN relaxed it for up to about eight steps at one k-point, with the channel's inner planes held, and lined up the two sides by the potentials at their atoms. The insulator's edges are medians over 6 cells of the glass alone, which PET-MAD quenched and r²SCAN relaxed. They are from PBE0 with 1/ε∞ of exact exchange, in one snapshot of PET-MAD's zero-point and 300 K vibrations. The channel's edges are HSE06's at r²SCAN's lattice, with the valence edge raised as spin–orbit coupling raises r²SCAN's. The code is our DFT code, but for the channel's lattice and spin–orbit shift and the glass's ε∞, which are VASP's.", "check_against_measurements": {"summary": "This method failed its check, against internal photoemission from one group on 12 channels and photoemission from seven groups on silicon. Between channels, a change in the insulator's conduction edge over the channel's valence edge was 0.68 eV off (root mean square), where 0.5 was allowed and predicting no change gives 0.70. A change of insulator was 0.69 eV off for electrons, against 0.64, and 0.87 for holes, against 0.92. Without silica, both were about twice as far off as predicting no change. Against internal photoemission, the conduction edges of insulators other than silica lay 0.5 eV too low on silicon, on average, and 0.5 eV too high on germanium. Barriers for holes were 0.7 eV too high on average, and Al₂O₃'s and HfO₂'s on silicon 0.9 to 2.3 eV too high. Nine of the alloy channels weren't compared, SiGe among them. The channel's gap, which the barrier for electrons subtracts, is unchecked, as are the density, the permittivity and the bonds.", "properties": {}}, "caveats": ["The potential feels no long-range field, and it sets where the ions near the interface end up, and so the interface's dipole. Melting eight pairs again in r²SCAN moved their mean barriers by up to 0.7 eV, and the standard errors leave that out.", "A stack has a gap if r²SCAN gives it over 0.3 eV at its one k-point. The others are averaged in, and the mean is unsound if they are the majority.", "By our own rule, a cell is partly crystallised if its cations' strongest Bragg peak is over half a perfect crystal's. Glassy ones have 0.15 to 0.4 of it, and some lie between.", "The hybrid's gaps of these glasses can miss those of real films by about 2 eV either way. Silica's is 9.9 eV against a measured 8.9 (Afanas'ev and Stesmans, 2000)."], "against_photoemission": "This very pair wasn't compared. In the check's HfO₂ on Si, the insulator's conduction edge over the channel's valence edge is 0.65 eV below the median of 3 series of measurements (whose values span 0.1 eV), and the barrier for holes is 1.12 eV above the median of 6 series of measurements (whose values span 0.6 eV). In the check's Hf₀.₇Si₀.₃O₂ on Si, the insulator's conduction edge over the channel's valence edge is 0.37 eV below the median of 2 series of measurements (whose values span 0.5 eV), and the barrier for holes is 1.20 eV above the median of 2 series of measurements (whose values span 0.6 eV). In the check's Hf₀.₉Si₀.₁O₂ on Si, the insulator's conduction edge over the channel's valence edge is 0.25 eV below one group's measured value, and the barrier for holes is 0.63 eV above one group's measured value. This design may miss by another amount.", "this_stack": {"electron_barrier_ev": 1.291, "hole_barrier_ev": 3.761, "r2scan_gap_at_one_k_point_ev": 1.139}, "mean_of_all_stacks": {"electron_barrier_ev": 1.527, "hole_barrier_ev": 3.525, "percent_with_a_gap": 70.0}, "partly_crystallised": false, "strongest_bragg_peak_of_the_cations": 0.422, "mean_atom_of_the_channel_faces": {"bonds_to_insulator_anions": 2.062, "bonds_to_insulator_cations": 0.0, "bonds_along_the_face": 0.0, "share_with_under_four_bonds": 0.0}, "largest_force_left_ev_angstrom": 0.043, "quench_ps": 13.8, "structure_from_learned_potential": {"lattice_angstrom": [[10.99, 0.0, 0.0], [0.0, 10.99, 0.0], [0.0, 0.0, 29.196]], "sites_fractional": [["Si", 0.9639, 0.9726, 0.4723], ["Si", 0.2645, 0.2647, 0.4801], ["Si", 0.0216, 0.5294, 0.4722], ["Si", 0.2284, 0.7343, 0.4772], ["Si", 0.5345, 0.0153, 0.4735], ["Si", 0.7281, 0.2332, 0.4708], ["Si", 0.4649, 0.4718, 0.4743], ["Si", 0.7669, 0.7643, 0.4651], ["Ge", 0.1243, 0.3715, 0.4293], ["Si", 0.3793, 0.127, 0.4311], ["Ge", 0.1194, 0.8724, 0.4279], ["Si", 0.37, 0.6259, 0.4284], ["Ge", 0.6131, 0.3709, 0.4257], ["Si", 0.8734, 0.126, 0.4252], ["Ge", 0.6233, 0.8742, 0.4215], ["Si", 0.8829, 0.6274, 0.422], ["Si", 0.0004, 0.2493, 0.3787], ["Ge", 0.2508, 0.0024, 0.3808], ["Si", 0.0027, 0.7515, 0.3754], ["Ge", 0.2492, 0.499, 0.3783], ["Si", 0.4942, 0.245, 0.3772], ["Ge", 0.7514, 0.0029, 0.3753], ["Si", 0.4954, 0.7453, 0.378], ["Ge", 0.7482, 0.4996, 0.3783], ["Si", 0.1236, 0.1264, 0.3294], ["Si", 0.3764, 0.3736, 0.3294], ["Si", 0.1236, 0.6264, 0.3294], ["Si", 0.3764, 0.8736, 0.3294], ["Si", 0.6236, 0.1264, 0.3294], ["Si", 0.8764, 0.3736, 0.3294], ["Si", 0.6236, 0.6264, 0.3294], ["Si", 0.8764, 0.8736, 0.3294], ["Si", 0.9986, 0.0014, 0.2834], ["Si", 0.2514, 0.2486, 0.2834], ["Si", 0.9986, 0.5014, 0.2834], ["Si", 0.2514, 0.7486, 0.2834], ["Si", 0.4986, 0.0014, 0.2834], ["Si", 0.7514, 0.2486, 0.2834], ["Si", 0.4986, 0.5014, 0.2834], ["Si", 0.7514, 0.7486, 0.2834], ["Ge", 0.1236, 0.3736, 0.2363], ["Si", 0.3764, 0.1264, 0.2363], ["Ge", 0.1236, 0.8736, 0.2363], ["Si", 0.3764, 0.6264, 0.2363], ["Ge", 0.6236, 0.3736, 0.2363], ["Si", 0.8764, 0.1264, 0.2363], ["Ge", 0.6236, 0.8736, 0.2363], ["Si", 0.8764, 0.6264, 0.2363], ["Si", 0.9986, 0.2486, 0.1882], ["Ge", 0.2514, 0.0014, 0.1882], ["Si", 0.9986, 0.7486, 0.1882], ["Ge", 0.2514, 0.5014, 0.1882], ["Si", 0.4986, 0.2486, 0.1882], ["Ge", 0.7514, 0.0014, 0.1882], ["Si", 0.4986, 0.7486, 0.1882], ["Ge", 0.7514, 0.5014, 0.1882], ["Si", 0.1236, 0.1264, 0.1412], ["Si", 0.3764, 0.3736, 0.1412], ["Si", 0.1236, 0.6264, 0.1412], ["Si", 0.3764, 0.8736, 0.1412], ["Si", 0.6236, 0.1264, 0.1412], ["Si", 0.8764, 0.3736, 0.1412], ["Si", 0.6236, 0.6264, 0.1412], ["Si", 0.8764, 0.8736, 0.1412], ["Si", 0.0022, 0.0014, 0.0915], ["Si", 0.2527, 0.2477, 0.0934], ["Si", 0.0003, 0.5018, 0.0965], ["Si", 0.2525, 0.7472, 0.0929], ["Si", 0.4981, 0.0018, 0.0952], ["Si", 0.7554, 0.2431, 0.0935], ["Si", 0.4978, 0.5, 0.093], ["Si", 0.7542, 0.7467, 0.0956], ["Ge", 0.1191, 0.3733, 0.049], ["Si", 0.3783, 0.1239, 0.0461], ["Ge", 0.1194, 0.8636, 0.0436], ["Si", 0.3768, 0.6253, 0.0433], ["Ge", 0.6202, 0.3626, 0.0488], ["Si", 0.8846, 0.1299, 0.0414], ["Ge", 0.6307, 0.8775, 0.051], ["Si", 0.8851, 0.6293, 0.0495], ["Si", 0.9858, 0.2822, 0.9951], ["Ge", 0.2705, 0.9747, 0.9969], ["Si", 0.984, 0.753, 0.9934], ["Ge", 0.2159, 0.5206, 0.9977], ["Si", 0.5074, 0.2355, 0.9976], ["Ge", 0.7695, 0.979, 0.9966], ["Si", 0.4985, 0.7697, 0.0039], ["Ge", 0.7711, 0.4807, 0.0084], ["O", 0.2877, 0.3478, 0.6204], ["O", 0.3464, 0.8585, 0.8453], ["O", 0.6725, 0.1658, 0.7074], ["O", 0.5995, 0.1537, 0.9672], ["Ga", 0.8652, 0.8711, 0.8969], ["O", 0.7307, 0.5241, 0.5892], ["O", 0.4104, 0.8842, 0.9856], ["O", 0.9885, 0.7864, 0.6036], ["O", 0.9122, 0.151, 0.6914], ["O", 0.5204, 0.273, 0.8795], ["O", 0.9828, 0.0099, 0.8903], ["Hf", 0.3949, 0.9883, 0.6792], ["Hf", 0.187, 0.2277, 0.8135], ["O", 0.7165, 0.4805, 0.8593], ["Hf", 0.5927, 0.2651, 0.6398], ["O", 0.1228, 0.4899, 0.679], ["Ga", 0.0889, 0.1321, 0.5566], ["Hf", 0.8608, 0.3931, 0.5643], ["O", 0.8994, 0.3885, 0.7018], ["Ga", 0.6492, 0.3241, 0.8447], ["O", 0.5893, 0.1448, 0.591], ["Hf", 0.5154, 0.5105, 0.7258], ["O", 0.1072, 0.8162, 0.8654], ["O", 0.408, 0.031, 0.7452], ["Ga", 0.6352, 0.1049, 0.9081], ["O", 0.8049, 0.9569, 0.8418], ["O", 0.4122, 0.3544, 0.7245], ["O", 0.9636, 0.9377, 0.6852], ["O", 0.4542, 0.1657, 0.6739], ["O", 0.4153, 0.5415, 0.7895], ["O", 0.1267, 0.6277, 0.4874], ["O", 0.1708, 0.6104, 0.7549], ["O", 0.2135, 0.2018, 0.526], ["O", 0.9656, 0.6636, 0.7893], ["O", 0.0315, 0.2579, 0.8561], ["O", 0.8723, 0.6103, 0.7085], ["O", 0.8603, 0.8686, 0.4862], ["Hf", 0.1362, 0.6627, 0.9089], ["Hf", 0.0089, 0.503, 0.7406], ["O", 0.4101, 0.3173, 0.9693], ["O", 0.6273, 0.615, 0.6728], ["Hf", 0.7841, 0.4994, 0.661], ["O", 0.0651, 0.2612, 0.9492], ["O", 0.0581, 0.1197, 0.7847], ["Ga", 0.1462, 0.9746, 0.8874], ["O", 0.5527, 0.7414, 0.9526], ["O", 0.3043, 0.7838, 0.7657], ["O", 0.8768, 0.3757, 0.9826], ["O", 0.3555, 0.3801, 0.5012], ["Hf", 0.418, 0.0247, 0.8215], ["Hf", 0.4544, 0.7293, 0.8066], ["O", 0.5149, 0.4058, 0.6129], ["O", 0.7871, 0.8094, 0.6707], ["O", 0.2438, 0.3606, 0.8614], ["O", 0.4072, 0.9271, 0.6071], ["O", 0.4453, 0.6533, 0.5881], ["Hf", 0.6399, 0.6156, 0.9051], ["Hf", 0.4974, 0.1983, 0.7463], ["Ga", 0.2548, 0.5017, 0.8001], ["Hf", 0.9279, 0.7842, 0.7246], ["Ga", 0.0931, 0.3678, 0.9009], ["Hf", 0.614, 0.778, 0.7013], ["O", 0.5079, 0.0082, 0.885], ["O", 0.8727, 0.8557, 0.0001], ["O", 0.3645, 0.5629, 0.6916], ["Ga", 0.9133, 0.1633, 0.6265], ["O", 0.9788, 0.251, 0.5785], ["O", 0.7145, 0.5489, 0.9592], ["O", 0.176, 0.2052, 0.7023], ["Ga", 0.8353, 0.846, 0.61], ["O", 0.8236, 0.1498, 0.781], ["O", 0.9375, 0.5091, 0.6168], ["O", 0.7701, 0.3018, 0.5169], ["O", 0.5151, 0.5161, 0.5243], ["O", 0.749, 0.9749, 0.9336], ["Ga", 0.6872, 0.9699, 0.7983], ["Hf", 0.1458, 0.7602, 0.8017], ["Hf", 0.3691, 0.4661, 0.578], ["O", 0.5982, 0.954, 0.6668], ["O", 0.8059, 0.019, 0.618], ["Hf", 0.4219, 0.8426, 0.911], ["O", 0.9575, 0.482, 0.5185], ["Hf", 0.0747, 0.0635, 0.7204], ["O", 0.8853, 0.4304, 0.7883], ["O", 0.0538, 0.8817, 0.7625], ["O", 0.7794, 0.303, 0.6249], ["O", 0.0704, 0.0556, 0.6137], ["Hf", 0.8776, 0.5595, 0.8414], ["O", 0.2807, 0.7921, 0.5239], ["O", 0.9837, 0.7687, 0.9354], ["O", 0.802, 0.7068, 0.876], ["O", 0.0079, 0.514, 0.8855], ["O", 0.6963, 0.6874, 0.5041], ["O", 0.5335, 0.7369, 0.8679], ["O", 0.2118, 0.558, 0.5838], ["O", 0.1563, 0.3849, 0.7717], ["Hf", 0.0825, 0.6121, 0.6248], ["O", 0.6347, 0.1228, 0.4838], ["Hf", 0.6191, 0.6398, 0.5619], ["O", 0.2933, 0.7258, 0.9261], ["Hf", 0.7742, 0.0135, 0.6889], ["O", 0.6273, 0.3375, 0.7808], ["O", 0.5841, 0.1052, 0.8009], ["Hf", 0.2661, 0.7124, 0.7025], ["O", 0.542, 0.8835, 0.7929], ["O", 0.238, 0.0706, 0.848], ["O", 0.075, 0.7239, 0.6872], ["O", 0.1005, 0.6338, 0.9807], ["O", 0.4316, 0.8044, 0.6906], ["Ga", 0.0961, 0.8963, 0.6378], ["Hf", 0.5756, 0.9708, 0.5873], ["O", 0.222, 0.4768, 0.9364], ["Hf", 0.7856, 0.294, 0.7431], ["O", 0.3667, 0.2052, 0.7975], ["Hf", 0.255, 0.3596, 0.6847], ["O", 0.5818, 0.6696, 0.757], ["O", 0.5184, 0.9501, 0.5231], ["O", 0.6838, 0.811, 0.5851], ["O", 0.7561, 0.895, 0.7449], ["O", 0.6551, 0.397, 0.6972], ["O", 0.2091, 0.6153, 0.8435], ["O", 0.2203, 0.7684, 0.6282], ["O", 0.487, 0.5205, 0.9011], ["O", 0.7503, 0.1993, 0.8727], ["Ga", 0.3362, 0.7808, 0.5824], ["O", 0.2102, 0.953, 0.6863], ["Hf", 0.9049, 0.1268, 0.8417], ["Hf", 0.3915, 0.3797, 0.9062], ["O", 0.2574, 0.9769, 0.9348], ["O", 0.0129, 0.0257, 0.5196]]}, "structure_after_r2scan": {"lattice_angstrom": [[10.99, 0.0, 0.0], [0.0, 10.99, 0.0], [0.0, 0.0, 29.196]], "sites_fractional": [["Si", 0.9631, 0.9752, 0.4715], ["Si", 0.2638, 0.2667, 0.4787], ["Si", 0.0211, 0.5301, 0.471], ["Si", 0.2272, 0.7339, 0.4758], ["Si", 0.5334, 0.0182, 0.4722], ["Si", 0.7272, 0.2333, 0.4699], ["Si", 0.4641, 0.4741, 0.4729], ["Si", 0.7687, 0.7658, 0.4648], ["Ge", 0.122, 0.3717, 0.429], ["Si", 0.3789, 0.1285, 0.4309], ["Ge", 0.1185, 0.8739, 0.4279], ["Si", 0.3702, 0.628, 0.4281], ["Ge", 0.6129, 0.3723, 0.4257], ["Si", 0.8727, 0.1274, 0.4251], ["Ge", 0.6223, 0.8738, 0.422], ["Si", 0.8825, 0.6286, 0.4219], ["Si", 0.9997, 0.2488, 0.378], ["Ge", 0.2508, 0.0029, 0.3801], ["Si", 0.0028, 0.7517, 0.3751], ["Ge", 0.2494, 0.4993, 0.3779], ["Si", 0.4946, 0.2458, 0.3768], ["Ge", 0.751, 0.0026, 0.3752], ["Si", 0.4959, 0.7458, 0.3772], ["Ge", 0.7486, 0.5006, 0.3779], ["Si", 0.1236, 0.1264, 0.3294], ["Si", 0.3764, 0.3736, 0.3294], ["Si", 0.1236, 0.6264, 0.3294], ["Si", 0.3764, 0.8736, 0.3294], ["Si", 0.6236, 0.1264, 0.3294], ["Si", 0.8764, 0.3736, 0.3294], ["Si", 0.6236, 0.6264, 0.3294], ["Si", 0.8764, 0.8736, 0.3294], ["Si", 0.9986, 0.0014, 0.2834], ["Si", 0.2514, 0.2486, 0.2834], ["Si", 0.9986, 0.5014, 0.2834], ["Si", 0.2514, 0.7486, 0.2834], ["Si", 0.4986, 0.0014, 0.2834], ["Si", 0.7514, 0.2486, 0.2834], ["Si", 0.4986, 0.5014, 0.2834], ["Si", 0.7514, 0.7486, 0.2834], ["Ge", 0.1236, 0.3736, 0.2363], ["Si", 0.3764, 0.1264, 0.2363], ["Ge", 0.1236, 0.8736, 0.2363], ["Si", 0.3764, 0.6264, 0.2363], ["Ge", 0.6236, 0.3736, 0.2363], ["Si", 0.8764, 0.1264, 0.2363], ["Ge", 0.6236, 0.8736, 0.2363], ["Si", 0.8764, 0.6264, 0.2363], ["Si", 0.9986, 0.2486, 0.1882], ["Ge", 0.2514, 0.0014, 0.1882], ["Si", 0.9986, 0.7486, 0.1882], ["Ge", 0.2514, 0.5014, 0.1882], ["Si", 0.4986, 0.2486, 0.1882], ["Ge", 0.7514, 0.0014, 0.1882], ["Si", 0.4986, 0.7486, 0.1882], ["Ge", 0.7514, 0.5014, 0.1882], ["Si", 0.1236, 0.1264, 0.1412], ["Si", 0.3764, 0.3736, 0.1412], ["Si", 0.1236, 0.6264, 0.1412], ["Si", 0.3764, 0.8736, 0.1412], ["Si", 0.6236, 0.1264, 0.1412], ["Si", 0.8764, 0.3736, 0.1412], ["Si", 0.6236, 0.6264, 0.1412], ["Si", 0.8764, 0.8736, 0.1412], ["Si", 0.0016, 0.002, 0.0916], ["Si", 0.2528, 0.2482, 0.0937], ["Si", 0.0015, 0.5009, 0.0968], ["Si", 0.2513, 0.7482, 0.0928], ["Si", 0.4977, 0.0011, 0.0955], ["Si", 0.7533, 0.2453, 0.093], ["Si", 0.4977, 0.4996, 0.0929], ["Si", 0.7546, 0.7468, 0.096], ["Ge", 0.1204, 0.3729, 0.0485], ["Si", 0.3788, 0.1245, 0.0464], ["Ge", 0.119, 0.8656, 0.0432], ["Si", 0.3761, 0.6255, 0.0431], ["Ge", 0.6196, 0.3662, 0.0468], ["Si", 0.8838, 0.1312, 0.0413], ["Ge", 0.6297, 0.8767, 0.0512], ["Si", 0.886, 0.6294, 0.0503], ["Si", 0.9845, 0.2842, 0.9955], ["Ge", 0.2706, 0.9778, 0.9981], ["Si", 0.9833, 0.753, 0.9944], ["Ge", 0.2132, 0.5231, 0.9983], ["Si", 0.5057, 0.2353, 0.9976], ["Ge", 0.7698, 0.9782, 0.9981], ["Si", 0.4963, 0.7715, 0.0044], ["Ge", 0.7729, 0.4852, 0.0085], ["O", 0.2878, 0.3547, 0.6217], ["O", 0.3423, 0.8642, 0.8452], ["O", 0.6697, 0.1687, 0.7068], ["O", 0.599, 0.1561, 0.9665], ["Ga", 0.8652, 0.8733, 0.8971], ["O", 0.7291, 0.5259, 0.5885], ["O", 0.408, 0.8851, 0.9858], ["O", 0.9839, 0.7891, 0.604], ["O", 0.9089, 0.1549, 0.6905], ["O", 0.5087, 0.2787, 0.8755], ["O", 0.9806, 0.0134, 0.8903], ["Hf", 0.3907, 0.9901, 0.6785], ["Hf", 0.1841, 0.2308, 0.8132], ["O", 0.7122, 0.4826, 0.8592], ["Hf", 0.5894, 0.2667, 0.6385], ["O", 0.1219, 0.4975, 0.6786], ["Ga", 0.0879, 0.1359, 0.5556], ["Hf", 0.8592, 0.3953, 0.5629], ["O", 0.8991, 0.3925, 0.7012], ["Ga", 0.6438, 0.3258, 0.8445], ["O", 0.5831, 0.1461, 0.5903], ["Hf", 0.5142, 0.5118, 0.7264], ["O", 0.1041, 0.8203, 0.8656], ["O", 0.4096, 0.0293, 0.7445], ["Ga", 0.6386, 0.0998, 0.9091], ["O", 0.8035, 0.9601, 0.8418], ["O", 0.4132, 0.3555, 0.7236], ["O", 0.9595, 0.9407, 0.6846], ["O", 0.4517, 0.1665, 0.6734], ["O", 0.4124, 0.5441, 0.7897], ["O", 0.1269, 0.6267, 0.4868], ["O", 0.1681, 0.6135, 0.7554], ["O", 0.2132, 0.2076, 0.5257], ["O", 0.9622, 0.666, 0.789], ["O", 0.0281, 0.261, 0.856], ["O", 0.8669, 0.614, 0.7081], ["O", 0.8596, 0.8717, 0.4863], ["Hf", 0.1325, 0.6653, 0.9091], ["Hf", 0.0051, 0.5081, 0.7403], ["O", 0.4051, 0.3115, 0.9683], ["O", 0.6233, 0.617, 0.6721], ["Hf", 0.7819, 0.5024, 0.6602], ["O", 0.0626, 0.2633, 0.9489], ["O", 0.0575, 0.1225, 0.7841], ["Ga", 0.1444, 0.9786, 0.8883], ["O", 0.5513, 0.7452, 0.9528], ["O", 0.2997, 0.7875, 0.7653], ["O", 0.8775, 0.3797, 0.9823], ["O", 0.3542, 0.3833, 0.4993], ["Hf", 0.417, 0.0299, 0.8229], ["Hf", 0.4491, 0.7336, 0.8064], ["O", 0.5141, 0.4079, 0.6113], ["O", 0.7827, 0.8124, 0.6698], ["O", 0.2401, 0.3668, 0.8601], ["O", 0.4024, 0.9285, 0.6063], ["O", 0.4423, 0.6556, 0.5874], ["Hf", 0.6379, 0.6189, 0.9062], ["Hf", 0.4947, 0.1976, 0.7453], ["Ga", 0.2518, 0.5039, 0.8013], ["Hf", 0.9234, 0.7881, 0.7241], ["Ga", 0.0896, 0.3708, 0.9011], ["Hf", 0.6087, 0.7798, 0.6996], ["O", 0.5078, 0.0092, 0.8857], ["O", 0.8671, 0.8509, 0.0], ["O", 0.3623, 0.5635, 0.6925], ["Ga", 0.9099, 0.1664, 0.6254], ["O", 0.9775, 0.254, 0.5778], ["O", 0.7215, 0.5586, 0.9591], ["O", 0.1734, 0.2099, 0.7017], ["Ga", 0.8306, 0.849, 0.6092], ["O", 0.8221, 0.1547, 0.7808], ["O", 0.9353, 0.5111, 0.6166], ["O", 0.7692, 0.3023, 0.5163], ["O", 0.5136, 0.5192, 0.5231], ["O", 0.7493, 0.9744, 0.9343], ["Ga", 0.6855, 0.9732, 0.7983], ["Hf", 0.141, 0.7655, 0.8016], ["Hf", 0.3667, 0.4692, 0.577], ["O", 0.5933, 0.9559, 0.6658], ["O", 0.8028, 0.022, 0.6171], ["Hf", 0.4177, 0.8434, 0.9115], ["O", 0.9572, 0.4833, 0.5178], ["Hf", 0.0706, 0.0694, 0.7193], ["O", 0.8836, 0.4331, 0.7879], ["O", 0.0483, 0.8852, 0.7623], ["O", 0.7765, 0.303, 0.6241], ["O", 0.0677, 0.0578, 0.6126], ["Hf", 0.8728, 0.5622, 0.8412], ["O", 0.2764, 0.7931, 0.5232], ["O", 0.9832, 0.7725, 0.936], ["O", 0.8003, 0.7108, 0.8753], ["O", 0.0051, 0.5169, 0.8841], ["O", 0.7005, 0.6879, 0.5046], ["O", 0.5233, 0.7319, 0.8682], ["O", 0.2097, 0.5601, 0.5835], ["O", 0.1561, 0.3881, 0.7703], ["Hf", 0.0791, 0.6145, 0.6242], ["O", 0.636, 0.1219, 0.4842], ["Hf", 0.6171, 0.6406, 0.5608], ["O", 0.2896, 0.7278, 0.9262], ["Hf", 0.7686, 0.0165, 0.6877], ["O", 0.6264, 0.3418, 0.7802], ["O", 0.5823, 0.1087, 0.8003], ["Hf", 0.2617, 0.712, 0.7027], ["O", 0.5408, 0.8866, 0.7958], ["O", 0.236, 0.077, 0.8497], ["O", 0.0704, 0.7258, 0.6877], ["O", 0.0971, 0.6346, 0.9803], ["O", 0.4262, 0.8058, 0.69], ["Ga", 0.092, 0.8996, 0.6372], ["Hf", 0.5697, 0.9725, 0.5856], ["O", 0.2177, 0.4783, 0.9366], ["Hf", 0.784, 0.2984, 0.7426], ["O", 0.3612, 0.2043, 0.7954], ["Hf", 0.2531, 0.3659, 0.6857], ["O", 0.576, 0.6752, 0.756], ["O", 0.5139, 0.9521, 0.5218], ["O", 0.6785, 0.8136, 0.5847], ["O", 0.7512, 0.9004, 0.744], ["O", 0.655, 0.4, 0.6967], ["O", 0.2072, 0.6211, 0.8433], ["O", 0.2166, 0.7703, 0.6283], ["O", 0.4899, 0.5182, 0.908], ["O", 0.7451, 0.2007, 0.8726], ["Ga", 0.3311, 0.7817, 0.5817], ["O", 0.2055, 0.9581, 0.6855], ["Hf", 0.9019, 0.1298, 0.8417], ["Hf", 0.3874, 0.3819, 0.907], ["O", 0.2552, 0.9791, 0.9357], ["O", 0.0133, 0.0286, 0.5188]]}, "definitions": "The barrier for holes is the channel's valence edge less the insulator's, and that for electrons is the insulator's conduction edge less the channel's. By our own rule, the glass's valence edge passes over one filled level for every 20 anions, which in oxides usually puts it 0.2 to 0.7 eV under the highest, and with nitrogen can put it further. Its conduction edge passes over up to as many empty levels that are spread over fewer than ten atoms.", "run_times": ["r²SCAN and HSE06 on the channel's crystal in our DFT code (8 atoms): 120 s on 16 vCPUs (Intel Xeon).", "melt, quench and vibrations of the glass with PET-MAD, 6 runs (114 atoms): 1,248 to 3,515 s each on 4 vCPUs (AMD EPYC, Intel Xeon).", "r²SCAN relaxation of the glass in our DFT code, 6 runs (114 atoms): 141 to 385 s each on 16 vCPUs (AMD EPYC).", "levels of the glass in our DFT code, once with HSE06 and twice with dielectric-dependent PBE0, 6 runs (114 atoms): 635 to 1,113 s each on 16 vCPUs (AMD EPYC, Intel Xeon).", "melt and quench of the insulator on the channel with PET-MAD, 10 runs (218 atoms): 560 to 1,276 s each on 16 vCPUs (AMD EPYC, Intel Xeon).", "r²SCAN relaxation of the stack in our DFT code, 10 runs (218 atoms): 152 to 430 s each on 16 vCPUs (AMD EPYC, Intel Xeon)."]}